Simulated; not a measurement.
{"formula": "Ge3Si13", "space_group": "P1", "property": "point defect", "of": {"defect": "Ge vacancy", "site": ["Ge", "1a", 0.5001, 0.8155, 0.062]}, "method": {"name": "HSE06 supercell at one k-point, with the atoms held where r²SCAN left them after a search in PBEsol, and corrected for its size", "program": "VASP 6.6.1, with our DFT code for the band gap and the permittivities, and pydefect 0.10.1 for the correction"}, "notes": ["VASP then ran HSE06 on six of the defect's structures and on the perfect cell, with the atoms held. Those are the states that were stable in r²SCAN or might become so, and the hybrid hasn't tested any other charge. The valence-band top is the perfect cell's highest level, moved by r²SCAN's step from its k-point to the true top, and the gap of 1.1 eV is HSE06's by our DFT code.", "Each charge's spin was chosen at a k-point that splits degenerate levels, and in PBEsol unless another came close there, so a higher one may be the true one."], "caution": "Some of these results are doubtful; see the notes after them.", "values": {"host_band_gap_eV": 1.1, "stable_charges": [1, 0, -1, -2], "further_charges_may_be_stable": true, "transition_levels": [{"charges": "+1/0", "above_valence_band_eV": 0.21, "below_conduction_band_eV": 0.89}, {"charges": "0/-1", "above_valence_band_eV": 0.72, "below_conduction_band_eV": 0.38}, {"charges": "-1/-2", "above_valence_band_eV": 1.08, "below_conduction_band_eV": 0.02}]}, "structure": {"cell": {"a": 6.714, "b": 10.254, "c": 10.255, "alpha": 81.78, "beta": 70.9, "gamma": 83.74}, "sites": [["Ge", "1a", 0, 0, 0], ["Ge", "1a", 0.0008, 0.3736, 0.8759], ["Ge", "1a", 0.3724, 0.6059, 0.046], ["Ge", "1a", 0.5001, 0.8155, 0.062], ["Ge", "1a", 0.8728, 0.6735, 0.3581], ["Ge", "1a", 0.8739, 0.5506, 0.7305], ["Si", "1a", 0.0004, 0.2499, 0.2506], ["Si", "1a", -0.0003, 0.8787, 0.3754], ["Si", "1a", 0.0002, 0.755, 0.7478], ["Si", "1a", 0.0025, 0.498, 0.4966], ["Si", "1a", 0.3723, 0.8614, 0.2995], ["Si", "1a", 0.3725, 0.7369, 0.6708], ["Si", "1a", 0.3736, 0.1109, 0.5464], ["Si", "1a", 0.3746, 0.2329, 0.1717], ["Si", "1a", 0.3747, 0.4839, 0.4215], ["Si", "1a", 0.378, 0.9884, 0.9176], ["Si", "1a", 0.3794, 0.3597, 0.7941], ["Si", "1a", 0.4931, 0.6882, 0.4384], ["Si", "1a", 0.4962, 0.5636, 0.8082], ["Si", "1a", 0.499, 0.0631, 0.3134], ["Si", "1a", 0.5004, 0.1896, 0.9363], ["Si", "1a", 0.5008, 0.3127, 0.5613], ["Si", "1a", 0.5001, 0.4338, 0.1894], ["Si", "1a", 0.5002, 0.9393, 0.6854], ["Si", "1a", 0.8718, 0.1713, 0.857], ["Si", "1a", 0.8725, 0.0487, 0.2369], ["Si", "1a", 0.8722, 0.4203, 0.1126], ["Si", "1a", 0.8748, 0.2968, 0.4835], ["Si", "1a", 0.8739, 0.9249, 0.6084], ["Si", "1a", 0.8776, 0.7947, 0.982], ["Si", "1a", 0.9948, 0.6234, 0.1228], ["Si", "1a", 0.9994, 0.1264, 0.6239]], "relaxed_in": "r²SCAN", "starting_structure": "a calculated one from the Open Quantum Materials Database"}, "ground_state": {"method": "r²SCAN", "program": "our DFT code", "energy_above_hull_meV_per_atom": 5, "magnetic_order": "none"}, "notes_on_the_results": {"notes": ["Charges from +2 to −4 were calculated, in a supercell of 64 atoms whose images lie 10.3 Å apart. There, at one mean-value k-point, away from Γ, VASP relaxed 26 defect structures with PBEsol, and then, with r²SCAN, the best at each charge that the defect held. A relaxation stops, often at its first step in the second functional, once it is predicted to gain under 4 meV more in the first or 8 meV in the second, and that gain is counted. One that runs out of steps may have up to 50 meV left. The size correction (after Kumagai and Oba) uses a static permittivity of 12.2. Of three sites it is on the one that is lowest at a charge of 0, by 0.08 and 0.13 eV in PBEsol. Its other charges were started only there, and on another site its levels may differ. Of the six sites that Ge has, only three were calculated.", "A charge of +2 isn't counted, since its last carriers may belong to the host, and stay near the defect only in so small a cell. But it may be a real state of the defect.", "As the Fermi level rises through the gap, the defect's charge seems to go from +2 to +1, then 0, then −1, then −2. (+2/+1) isn't settled, and came out 0.07 eV above the valence-band top and 1.03 eV below the conduction-band bottom. (+1/0) lies 0.21 eV above the valence-band top and 0.89 eV below the conduction-band bottom. (0/−1) lies 0.72 eV above the valence-band top and 0.38 eV below the conduction-band bottom. (−1/−2) lies 1.08 eV above the valence-band top and 0.02 eV below the conduction-band bottom.", "Counting from the valence-band top, the study from r²SCAN's energies, in the same gap, has (0/−1) at 0.74 eV.", "At a charge of 0, its 3 nearest Si (at first 2.40 Å away) move by 0.2 to 0.4 Å inwards, and its nearest Ge (at first 2.45 Å away) moves about 0.25 Å inwards. At a charge of −1, with three unpaired electrons and 60% of the atoms' spin on one Ge and three Si, its 3 nearest Si (at first 2.40 Å away) move by 0.1 to 0.3 Å inwards, and its nearest Ge (at first 2.45 Å away) moves about 0.2 Å inwards. At a charge of +1, with one unpaired electron and 49% of the atoms' spin on one Ge and one Si, its 3 nearest Si (at first 2.40 Å away) move by up to 0.1 Å outwards and 0.4 Å inwards, and its nearest Ge (at first 2.45 Å away) moves by under 0.05 Å on average. At a charge of −2, its 3 nearest Si (at first 2.40 Å away) move by 0.3 to 0.8 Å inwards, and its nearest Ge (at first 2.45 Å away) moves about 0.3 Å inwards. At a charge of +2, its 3 nearest Si (at first 2.40 Å away) move by under 0.05 Å on average, and its nearest Ge (at first 2.45 Å away) moves by under 0.05 Å on average.", "That near the valence-band top, and at so high a charge, (+2/+1) may not lie in the gap at all, given the error of the correction for the cell's size. That near the conduction-band bottom, and at so high a charge, (−1/−2) may not lie in the gap at all, given the error of the correction for the cell's size.", "The study in r²SCAN has these doubts, which the hybrid hasn't tested. A separate search, for the crystal's doping limits, found this defect lower, with a formation energy at the valence-band top of 3.52 eV at a charge of +1, though perhaps on another site. So a stable charge or a level may be missing or wrong here.", "In r²SCAN another spin lay about as low at a charge of −1. The hybrid wasn't run with that spin, so such a charge may be more stable than it seems here.", "The remaining notes are on the crystal's structure and ground state.", "At its size, the gap in r²SCAN is typically 20 to 40% too narrow, by our tests, and can be under half the real one."], "on_the_method": {"known_error": "This sort of defect wasn't checked systematically, but donors' levels deeper than 0.1 eV were 0.3 eV from measured ones on average, and anion vacancies' 0.5 eV."}}, "run_times": {"this_property": ["Our DFT code, r²SCAN single point (32 atoms, 18 k-points): 2.0 min on 4 vCPUs (AMD EPYC 7R43).", "Our DFT code, HSE06 single point with band energies (32 atoms, 18 k-points, bands at 7 k-points): 9.7 min on 32 vCPUs (AMD EPYC).", "Our DFT code, r²SCAN single point with band energies (32 atoms, 40 k-points, bands at 4 k-points): 44 s on 4 vCPUs (AMD EPYC 9R45).", "Our DFT code, r²SCAN DFPT Γ-point phonons, permittivity and Born charges with their ground state (32 atoms, 40 k-points, 105-point k-mesh for the density and further k-points of its own for the field's response): 8.2 min on 16 vCPUs (AMD EPYC).", "pydefect, finite-size charge corrections, 33 runs: 2 to 3 s each on 4 vCPUs, summing to 68 s.", "Its runs, timed or not, include those on the perfect crystal, and the semilocal search for the defect's structures."]}}